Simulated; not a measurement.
{"formula": "TiPtGa2", "space_group": "P4/mmm", "property": "plasma frequency and Fermi velocity", "method": {"name": "r²SCAN", "program": "The DFT code and BoltzTraP2 26.3.1", "known_error": "In our tests on 28 metals, its plasma frequencies missed the measured ones by 13% in the median and were mostly too high, most of all in the magnets Fe and FeSn, at 1.7 and 2.6 times the measured."}, "notes": ["BoltzTraP2 interpolated the bands from 308 irreducible k-points. The sums over the Fermi surface are at 300 K, without spin–orbit coupling. The plasma frequency is Drude's, unscreened. All electrons are taken to have one mean free path λ, which isn't calculated. Correlations that make electrons heavier are left out."], "structure": {"cell": {"a": 3.959, "c": 3.852}, "sites": [["Ti", "1a", 0, 0, 0], ["Pt", "1c", 0.5, 0.5, 0], ["Ga", "2e", 0, 0.5, 0.5]], "relaxed_in": "r²SCAN", "starting_structure": "a calculated one from the Alexandria database"}, "values": {"plasma_frequency_eV": 5.1, "rms_fermi_velocity_1e5_m_per_s": 5.64, "resistivity_times_mean_free_path_1e-16_ohm_m2": 11.4, "lowest_plasma_frequency_eV": 4.65, "highest_plasma_frequency_eV": 5.31, "resistivity_times_mean_free_path_along_best_axis_1e-16_ohm_m2": 11.0, "resistivity_times_mean_free_path_along_worst_axis_1e-16_ohm_m2": 12.1}, "ground_state": {"method": "r²SCAN", "program": "dft", "energy_above_hull_meV_per_atom": 78, "magnetic_order": "none"}, "notes_on_the_results": {"notes": ["The plasma frequency is 5.31 eV in the ab plane and 4.65 along c, with a root mean square of 5.10. On their own k-mesh, these sums have 0.47 states per eV and atom at the Fermi level.", "The resistivity times λ is 11.0 × 10⁻¹⁶ Ω m² in the ab plane and 12.1 along c, with a harmonic mean of 11.4."]}, "run_times": {"this_property": ["r²SCAN single point with band energies, 3 runs (4 atoms, 686 k-points): from 7 s (bands at 128 k-points) to 14 s (bands at 320 k-points) on 4 vCPUs (AMD EPYC), summing to 32 s.", "BoltzTraP2, band interpolation and Boltzmann transport, 2 runs (4 atoms, 5 bands): 11 s (128 irreducible k-points) and 11 s (308 irreducible k-points) on 4 vCPUs (AMD EPYC).", "Together these used 3.6 vCPU-minutes."]}}